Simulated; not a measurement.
{"formula": "MgCN2", "space_group": "R-3m", "property": "lattice thermal conductivity", "of": {"temperature_K": 600}, "method": {"name": "the phonons' Boltzmann equation with three-phonon, four-phonon and isotope scattering, and wave-like tunnelling between branches, on forces from r²SCAN", "program": "The DFT code, and phono3py 4.13, with our own scripts for the force constants, the four-phonon rates and the isotopes' scattering", "known_error": "In our test of r²SCAN near 300 K on 7 crystals with such strongly damped phonons, it was typically a factor of 1.4 from the measured value, and mostly too low. Our first tests had four-phonon rates from the quartic constants alone. With this record's method, on r²SCAN's or r²SCAN+rVV10's forces from the DFT code, 68 crystals' conductivities near 300 K lay a median of 12% above their measured values, and missed them by a factor of 1.3 on average. Most of those have no molecular ion."}, "notes": ["The crystal is taken as perfectly ordered, and any mixing of its elements on one kind of site, as in a solid solution, would usually lower the conductivity, and greatly if their masses differ widely.", "The conductivity is a mean over directions, for the perfect lattice as it is at 0 K, whether or not that survives to this temperature.", "The force constants were fitted to the forces in 108 randomly displaced supercells, with Born charges found by perturbation theory with r²SCAN.", "The strongest bonds set the cubic forces' share, which says little of a loosely held atom.", "The carriers' medians are weighted by the heat that each mode carries, and that of the free path needn't be the product of the other two. These medians follow whichever modes still carry the heat, so more scattering can raise them.", "Branches are counted from the lowest at each wavevector.", "The phonons' mesh has 4,335 wavevectors, and a listed mode's share of the heat is that of all its equivalent wavevectors together. The modes nearest Γ also stand for the longer waves that the mesh misses, so their shares, and those of the lowest frequencies, depend on the mesh. The four-phonon rates are sampled at random, so the lifetime and share of a mode that is scattered mostly that way can be far off.", "Tunnelling between branches is in the conductivity, and is left out of the shares of the heat and of the medians. Tunnelling isn't calculated again for any figure in grains, with one isotope or without four-phonon scattering.", "The grains' walls are taken to scatter every phonon.", "Wavevectors q are in the reciprocal axes of the conventional cell.", "The remaining notes are on the crystal's structure and ground state.", "The gap in r²SCAN is typically 20 to 30% too narrow, by our tests."], "caution": "Some of these results are doubtful; see the notes after them.", "values": {"conductivity_W_per_m_K": 13, "conductivity_by_axis_W_per_m_K": {"a": 12, "b": 12, "c": 14}, "isotopically_pure_conductivity_W_per_m_K": 13, "conductivity_in_100_nm_grains_W_per_m_K": 11, "lattice_thermal_diffusivity_mm2_per_s": 4.1, "isochoric_heat_capacity_MJ_per_m3_K": 3.14, "heat_carriers": {"median_free_path_nm": 10, "median_speed_km_per_s": 4.7, "median_lifetime_ps": 1.9, "percent_of_heat_capacity_that_carries_half_the_heat": 5.1}, "frequency_below_which_heat_is_carried_cm-1": {"50%": 169, "90%": 301}, "percent_of_heat_by_frequency_cm-1": {"0 to 50": 6, "50 to 100": 20, "100 to 150": 17, "150 to 200": 21, "200 to 250": 17, "250 to 300": 9, "300 to 350": 4, "350 to 400": 2, "over 400": 4}, "percent_of_heat_by_branch": {"1": 33, "2": 32, "3": 20, "4": 5, "5": 3, "6": 1, "7 to 12": 7}, "modes_that_carry_the_most_heat": [{"branch": 3, "at": "q = (1/17, 0, 1/5)", "equivalent_wavevectors": 6, "frequency_cm-1": 64, "speed_km_per_s": 9.4, "lifetime_ps": 6.8, "percent_of_heat": 1.1}, {"branch": 2, "at": "q = (1/17, 1/17, 1/5)", "equivalent_wavevectors": 12, "frequency_cm-1": 59, "speed_km_per_s": 7.9, "lifetime_ps": 6.0, "percent_of_heat": 1.1}, {"branch": 3, "at": "q = (0, 1/17, 1/5)", "equivalent_wavevectors": 6, "frequency_cm-1": 65, "speed_km_per_s": 8.9, "lifetime_ps": 6.8, "percent_of_heat": 1.0}, {"branch": 1, "at": "q = (1/17, 2/17, 1/5)", "equivalent_wavevectors": 12, "frequency_cm-1": 70, "speed_km_per_s": 8.0, "lifetime_ps": 6.0, "percent_of_heat": 1.0}, {"branch": 1, "at": "q = (0, 2/17, 1/5)", "equivalent_wavevectors": 6, "frequency_cm-1": 61, "speed_km_per_s": 9.2, "lifetime_ps": 8.3, "percent_of_heat": 1.0}, {"branch": 3, "at": "q = (1/17, 0, 0)", "equivalent_wavevectors": 6, "frequency_cm-1": 54, "speed_km_per_s": 7.8, "lifetime_ps": 6.8, "percent_of_heat": 0.9}, {"branch": 1, "at": "q = (1/17, 0, 0)", "equivalent_wavevectors": 6, "frequency_cm-1": 11, "speed_km_per_s": 2.3, "lifetime_ps": 72, "percent_of_heat": 0.9}, {"branch": 1, "at": "q = (2/17, 1/17, 1/5)", "equivalent_wavevectors": 12, "frequency_cm-1": 73, "speed_km_per_s": 8.3, "lifetime_ps": 4.7, "percent_of_heat": 0.8}], "heat_capacity_weighted_anharmonic_linewidth_percent_of_frequency": 4.7, "that_linewidth_without_four_phonon_scattering_percent": 1.3, "cubic_forces_at_classical_thermal_displacements_percent_of_harmonic": 21, "four_phonon_percent_of_heat_carrying_phonons_scattering": 26, "tunnelling_percent_of_conductivity": 5}, "structure": {"cell": {"a": 3.264, "c": 14.125}, "sites": [["Mg", "3a", 0, 0, 0], ["C", "3b", 0, 0, 0.5], ["N", "6c", 0, 0, 0.4134]], "relaxed_in": "r²SCAN", "starting_structure": "a calculated one from the Materials Project"}, "ground_state": {"method": "r²SCAN", "program": "dft", "energy_above_hull_meV_per_atom": 0, "magnetic_order": "none"}, "notes_on_the_results": {"notes": ["The isotopes' scattering is by Tamura's formula, with each atom's density of modes from our own sum over 83,333 wavevectors, in place of phono3py's widths.", "The four-phonon rates are our own sum of the golden rule. Beside the quartic constants, their amplitude has the cubic ones in second order, which cancel much of the quartic term where stiff bonds swing. Here four-phonon scattering still gives much of the mean linewidth. Small errors in the fitted constants can spoil that cancellation, so the linewidth may be too high, and the conductivity too low.", "Resonances, which the three-phonon rates already count, are subtracted from the four-phonon ones, and a rate that then falls below zero is set to zero.", "The conductivity would be 56% higher without four-phonon scattering, and 5% lower in the relaxation-time approximation. The rise without four-phonon scattering is more than those collisions' share suggests, partly since it rests on modes with little other scattering, which are sampled coarsely.", "Our own correction for the longest sound waves, which phono3py's mesh samples poorly, gives 3% of the conductivity.", "At 600 K its phonons are strongly damped. Heat then also shifts their frequencies, which is left out, and can change the value by a third or more.", "A separate calculation of its harmonic spectrum, by frozen waves, found no imaginary mode at its own wavevectors.", "The remaining notes are on the crystal's structure and ground state.", "Learned potentials relaxed some other structures of this formula and put them higher, and DFT didn't calculate them, so one may still be lower."]}, "run_times": {"this_property": ["Drawing of randomly displaced supercells: 1 s on 4 vCPUs (Intel Xeon).", "r²SCAN single point, 112 runs: from 2 s (16 atoms, 2×2×2 k-mesh) to 12 s (32 atoms, 12 k-points) on 4 vCPUs (AMD EPYC), summing to 10 min.", "r²SCAN DFPT permittivity and Born charges with their ground state (4 atoms, 196 k-points, 256-point k-mesh for the field's response in a reduced basis): 36 s on 4 vCPUs (AMD EPYC).", "phono3py and our own script, phonon Boltzmann transport with three-phonon scattering and randomly sampled four-phonon processes, after a fit of force constants to given forces (4 atoms, 4,335 three-phonon q-points): 20 min on 16 vCPUs (AMD EPYC).", "Together these used 5.9 vCPU-hours."]}}